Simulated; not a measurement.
{"formula": "Sc4AgZn5", "space_group": "P4/mmm", "property": "relaxed structure and formation energy", "method": {"name": "r²SCAN", "program": "dft", "known_error": "On alloys and other crystals with few anions or none in our tests, it missed measured formation enthalpies by 0.05 eV per atom and volumes by 1.5% on average. Its competing phases and elements may have used any of our builds. Put on one zero, their energies agreed within 0.13 meV per atom in nine of ten, but about one magnetic run in fifty ended in another state."}, "notes": ["A learned potential took the relaxation's first steps, and DFT finished it. No distortion of lower symmetry was looked for, except any that an order of spins or orbitals brings, so the crystal may be unstable against one.", "The hull is built from a list of measured and predicted phases of these elements, in the same method. Most of those were relaxed by a learned potential and then loosely by DFT, which in a few left the potential's cell as it was.", "In our tests the cohesive energies of 22 transition metals missed by 0.4 eV per atom on average, and a compound carries its elements' errors in proportion.", "The states at the Fermi level are averaged over about 0.1 eV.", "A label such as Sc1 counts that element's sites, in the structure's order.", "The formation energy is relative to hcp Sc (ferromagnetic in r²SCAN, unlike the real metal; the moments lower that metal by about 40 meV per Sc atom), fcc Ag and hcp Zn.", "Our list of phases has no other structure of this formula, so none was compared."], "structure": {"cell": {"a": 3.301, "c": 16.351}, "sites": [["Sc", "2g", 0, 0, 0.1938], ["Sc", "2g", 0, 0, 0.3972], ["Ag", "1a", 0, 0, 0], ["Zn", "1d", 0.5, 0.5, 0.5], ["Zn", "2h", 0.5, 0.5, 0.0884], ["Zn", "2h", 0.5, 0.5, 0.2959]], "relaxed_in": "r²SCAN", "before_relaxation": {"source": "a calculated one from the Alexandria database", "space_group": "P4/mmm", "cell": {"a": 3.326, "c": 16.471}, "sites": [["Sc", "2g", 0, 0, 0.1953], ["Sc", "2g", 0, 0, 0.3978], ["Ag", "1a", 0, 0, 0], ["Zn", "1d", 0.5, 0.5, 0.5], ["Zn", "2h", 0.5, 0.5, 0.0907], ["Zn", "2h", 0.5, 0.5, 0.2969]]}}, "values": {"formation_energy_eV_per_atom": -0.33, "energy_above_hull_meV_per_atom": 59, "cohesive_energy_eV_per_atom": 2.96, "band_gap_eV": 0.0, "states_at_fermi_level_per_eV_per_atom": 0.6, "unenhanced_sommerfeld_coefficient_mJ_per_K2_per_mol_of_atoms": 1.4, "density_g_per_cm3": 5.73, "volume_Å3_per_atom": 17.81, "magnetic_order": "none", "dimensions_of_bonding": 3, "is_polar": false, "nearest_neighbours_Å": {"Ag–Zn": 2.75, "Sc–Zn": 2.86}, "neighbours": {"Sc1": "8 Zn (4 at 2.87 and 4 at 2.90 Å), 1 Ag at 3.17 Å and 5 Sc (4 at 3.30 and 1 at 3.33 Å)", "Sc2": "8 Zn (4 at 2.86 and 4 at 2.88 Å) and 6 Sc (4 at 3.30, 1 at 3.33 and 1 at 3.36 Å)", "Ag": "8 Zn at 2.75 Å and 2 Sc at 3.17 Å", "Zn1": "8 Sc at 2.88 Å and 6 Zn (4 at 3.30 and 2 at 3.34 Å)", "Zn2": "4 Ag at 2.75 Å, 6 Zn (1 at 2.89, 4 at 3.30 and 1 at 3.39 Å) and 4 Sc at 2.90 Å", "Zn3": "8 Sc (4 at 2.86 and 4 at 2.87 Å) and 6 Zn (4 at 3.30, 1 at 3.34 and 1 at 3.39 Å)"}, "shortest_distances_of_other_pairs_Å": {"Ag–Ag": 3.3}, "lowest_mixture_of_other_formulas": [{"formula": "ScZn2", "space_group": "P6/mmm", "share_of_atoms": 0.45, "formation_energy_eV_per_atom": -0.407, "structure_is_by_analogy": true}, {"formula": "ScZn", "space_group": "Pm-3m", "share_of_atoms": 0.4, "formation_energy_eV_per_atom": -0.407, "structure_is_from": "the Materials Project"}, {"formula": "ScAg2", "space_group": "I4/mmm", "share_of_atoms": 0.15, "formation_energy_eV_per_atom": -0.292, "structure_is_from": "the Materials Project"}], "energy_above_that_mixture_meV_per_atom": 59}, "notes_on_the_results": {"notes": ["No lower state came from starting with parallel or opposed spins."]}, "run_times": {"relaxation_and_ground_state": ["The learned potential PET-MAD, first guess at the structure, which DFT may not use (10 atoms): 10 s on 4 vCPUs (Intel Xeon).", "r²SCAN single point, 9 runs (10 atoms): from 11 s (256 k-points, light settings) to 53 s (256 k-points, spin-polarised, light settings) on 4 vCPUs (Intel Xeon), summing to 4.8 min.", "r²SCAN single point, 2 runs (20 atoms, 128 k-points, spin-polarised, light settings): 15 s each on 16 vCPUs (Intel Xeon).", "r²SCAN relaxation (10 atoms, 256 k-points, 5 steps): 11 s on 16 vCPUs (Intel Xeon).", "r²SCAN single point with band energies (10 atoms, 288 k-points, bands at 141 k-points): 11 s on 16 vCPUs (Intel Xeon).", "Together these used 34 vCPU-minutes."]}}